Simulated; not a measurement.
{"formula": "FeIr3Al4", "space_group": "P4/mmm", "property": "plasma frequency and Fermi velocity", "method": {"name": "r²SCAN", "program": "The DFT code and BoltzTraP2 26.3.1", "known_error": "In our tests on 28 metals, its plasma frequencies missed the measured ones by 13% in the median and were mostly too high, most of all in the magnets Fe and FeSn, at 1.7 and 2.6 times the measured."}, "notes": ["BoltzTraP2 interpolated the bands from 468 irreducible k-points. The sums over the Fermi surface are at 300 K, without spin–orbit coupling. The plasma frequency is Drude's, unscreened. All electrons are taken to have one mean free path λ, which isn't calculated. Correlations that make electrons heavier are left out.", "The remaining notes are on the crystal's structure and ground state.", "r²SCAN puts the magnetic metals Cr, Fe and Co too low in energy beside many of their compounds, so one that has been made can seem unstable, most of all where that element is among its competing phases."], "caution": "The crystal's structure or ground state is in some doubt; see the notes after the results.", "values": {"plasma_frequency_eV": 4.73, "rms_fermi_velocity_1e5_m_per_s": 7.06, "resistivity_times_mean_free_path_1e-16_ohm_m2": 17.4, "lowest_plasma_frequency_eV": 3.92, "highest_plasma_frequency_eV": 5.09, "resistivity_times_mean_free_path_along_best_axis_1e-16_ohm_m2": 15.3, "resistivity_times_mean_free_path_along_worst_axis_1e-16_ohm_m2": 24.1}, "structure": {"cell": {"a": 2.953, "c": 11.839}, "sites": [["Fe", "1a", 0, 0, 0], ["Ir", "1b", 0, 0, 0.5], ["Ir", "2g", 0, 0, 0.2446], ["Al", "2h", 0.5, 0.5, 0.112], ["Al", "2h", 0.5, 0.5, 0.3709]], "relaxed_in": "r²SCAN", "starting_structure": "a calculated one from the Alexandria database"}, "ground_state": {"method": "r²SCAN", "program": "dft", "energy_above_hull_meV_per_atom": 26, "magnetic_order": "none"}, "notes_on_the_results": {"notes": ["The plasma frequency is 5.09 eV in the ab plane and 3.92 along c, with a root mean square of 4.73. On their own k-mesh, these sums have 0.22 states per eV and atom at the Fermi level.", "The resistivity times λ is 15.3 × 10⁻¹⁶ Ω m² in the ab plane and 24.1 along c, with a harmonic mean of 17.4.", "The remaining notes are on the crystal's structure and ground state.", "Another structure of this formula, one built by analogy with a form of RhIr₃Al₄, in space group I4/mmm, lies 18 meV per atom below the crystal."]}, "run_times": {"this_property": ["r²SCAN single point with band energies, 2 runs (8 atoms, 484 k-points): 12 s (bands at 84 k-points) and 17 s (bands at 198 k-points) on 4 vCPUs (AMD EPYC).", "r²SCAN single point with band energies, 3 runs (8 atoms, 484 k-points): from 8 s (bands at 468 k-points) to 11 s (bands at 320 k-points) on 16 vCPUs (AMD EPYC), summing to 28 s.", "BoltzTraP2, band interpolation and Boltzmann transport, 3 runs (8 atoms, 7 bands): from 11 s (198 irreducible k-points) to 16 s (468 irreducible k-points) on 4 vCPUs (Intel Xeon), summing to 41 s.", "Together these used 12 vCPU-minutes."]}}